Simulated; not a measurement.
{"formula": "Re4Al11", "space_group": "P-1", "property": "electric field gradients and quadrupole couplings", "method": {"name": "r²SCAN", "program": "dft", "known_error": "In our tests on 74 crystals, 83 quadrupole couplings of various elements lay typically 10% from the measured ones, and within 25% four times in five, though small ones can be far off."}, "notes": ["The gradients are for atoms at rest. Vzz is the tensor's principal value of largest size. A coupling is the size of eQVzz/h, for the isotope's tabulated quadrupole moment Q (Stone, IAEA, INDC(NDS)-0833, 2021). A site's number counts its element's sites in the structure's order. The gradients are calculated with harder PAW data than usual, which can change the gradients at elements other than Re by about a tenth.", "Spin–orbit coupling is left out, which can move the gradients at and beside Re. In our tests it moved some heavy elements' by next to nothing, and Bi's in Bi₂Se₃ by over half."], "caution": "Some of these results are doubtful; see the notes after them.", "structure": {"cell": {"a": 5.13, "b": 5.168, "c": 8.94, "alpha": 90.78, "beta": 104.86, "gamma": 99.12}, "sites": [["Re", "2i", 0.1567, 0.2776, 0.6041], ["Re", "2i", 0.389, 0.3378, 0.1311], ["Al", "1a", 0, 0, 0], ["Al", "2i", 0.0957, 0.4946, 0.8724], ["Al", "2i", 0.2091, 0.0523, 0.3358], ["Al", "2i", 0.2546, 0.7972, 0.6378], ["Al", "2i", 0.3176, 0.559, 0.3779], ["Al", "2i", 0.4644, 0.1449, 0.8717]], "relaxed_in": "r²SCAN", "starting_structure": "a calculated one from the Materials Cloud three-dimensional crystals database, as copied in the data set Massive Atomic Diversity"}, "values": {"sites": {"Re1": {"Vzz_1e21_V_per_m2": -15.1, "asymmetry": 0.65, "Vzz_axis": "towards a neighbouring Al", "isotope": "187Re", "quadrupole_coupling_size_MHz": 708, "highest_NQR_line_MHz": 199}, "Re2": {"Vzz_1e21_V_per_m2": 9.61, "asymmetry": 0.78, "Vzz_axis": "at 28° to its shortest bond (to Al)", "isotope": "187Re", "quadrupole_coupling_size_MHz": 451, "highest_NQR_line_MHz": 124}, "Al1": {"Vzz_1e21_V_per_m2": -7.96, "asymmetry": 0.1, "isotope": "27Al", "quadrupole_coupling_size_MHz": 28.2, "highest_NQR_line_MHz": 8.45}, "Al2": {"Vzz_1e21_V_per_m2": 3.34, "asymmetry": 0.36, "isotope": "27Al", "quadrupole_coupling_size_MHz": 11.8, "highest_NQR_line_MHz": 3.46}, "Al3": {"Vzz_1e21_V_per_m2": -5.14, "asymmetry": 0.84, "isotope": "27Al", "quadrupole_coupling_size_MHz": 18.2, "highest_NQR_line_MHz": 4.94}, "Al4": {"Vzz_1e21_V_per_m2": 5.6, "asymmetry": 0.34, "isotope": "27Al", "quadrupole_coupling_size_MHz": 19.9, "highest_NQR_line_MHz": 5.83}, "Al5": {"Vzz_1e21_V_per_m2": -2.06, "asymmetry": 0.51, "isotope": "27Al", "quadrupole_coupling_size_MHz": 7.31, "highest_NQR_line_MHz": 2.1}, "Al6": {"Vzz_1e21_V_per_m2": 3.68, "asymmetry": 0.23, "isotope": "27Al", "quadrupole_coupling_size_MHz": 13.1, "highest_NQR_line_MHz": 3.87}}}, "ground_state": {"method": "r²SCAN", "program": "dft", "energy_above_hull_meV_per_atom": 0, "magnetic_order": "none"}, "notes_on_the_results": {"notes": ["By Löwdin's projections, Re1's d orbitals hold 6.45 electrons, and dxy + dx²−y² − (dxz + dyz)/2 − dz² is −0.07, with z along the axis of Vzz; Re2's d orbitals hold 6.51 electrons, and dxy + dx²−y² − (dxz + dyz)/2 − dz² is +0.12, with z along the axis of Vzz. These counts move charge from anions to cations, so they compare only between sites with like neighbours, and to about 0.03 electron. A positive imbalance makes Vzz more positive, but uneven p orbitals, which aren't counted, often outweigh it.", "At Al1, Al2, Al3, Al4, Al5 and Al6, a coarser mesh of k-points may change the gradient by up to a quarter, or by 0.04 × 10²¹ V/m² where it is small.", "Where the asymmetry is near 1, Vzz's sign and axis say little."]}, "run_times": {"this_property": ["r²SCAN single point with electric field gradients, 2 runs (15 atoms, 800 eV cutoff): 50 s (420 k-points) and 3.1 min (900 k-points) on 16 vCPUs (AMD EPYC).", "r²SCAN single point (15 atoms, 420 k-points): 34 s on 16 vCPUs (AMD EPYC).", "Together these used 71 vCPU-minutes."]}}